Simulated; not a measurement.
{"formula": "Rb6BrCl2F3", "space_group": "C2/m", "property": "band gap", "method": {"name": "HSE06, without phonons or spin–orbit coupling, but for the values that name the coupling", "program": "dft"}, "values": {"band_gap_eV": 5.69, "gap_type": "direct", "valence_top_at": "Γ", "conduction_bottom_at": "Γ", "least_direct_gap_eV": 5.69, "band_gap_with_spin_orbit_eV": 5.62}, "structure": {"cell": {"a": 18.872, "b": 4.282, "c": 8.679, "beta": 104.36}, "sites": [["Rb", "4i", 0.1583, 0, 0.6056], ["Rb", "4i", 0.1789, 0, 0.063], ["Rb", "4i", 0.4902, 0, 0.2824], ["Br", "2a", 0, 0, 0], ["Cl", "4i", 0.3335, 0, 0.6661], ["F", "2c", 0, 0, 0.5], ["F", "4i", 0.3332, 0, 0.1686]], "relaxed_in": "r²SCAN+rVV10", "starting_structure": "a calculated one from the Alexandria database"}, "ground_state": {"method": "r²SCAN+rVV10", "program": "dft", "energy_above_hull_meV_per_atom": 44, "band_gap_eV": 4.93, "magnetic_order": "none"}, "notes_on_the_results": {"notes": ["The gap with spin–orbit coupling is HSE06's, less the 0.07 eV that the coupling takes from the gap in r²SCAN on this structure."], "on_the_method": {"known_error": "In our tests on ten ionic halides to which it gave 4 to 6 eV, HSE06 was 1.1 to 2.6 eV narrower than the measured band gap."}}, "run_times": {"this_property": ["HSE06 single point with band energies (12 atoms, 25 k-points, bands at 5 k-points): 23 s on 16 vCPUs (Intel Xeon).", "r²SCAN single point, 2 runs (12 atoms): 10 s (36 k-points) and 21 s (135 k-points) on 4 vCPUs (Intel Xeon).", "r²SCAN single point with band energies (12 atoms, 36 k-points, bands at 64 k-points): 11 s on 16 vCPUs (Intel Xeon).", "r²SCAN single point with band energies (12 atoms, 36 k-points, bands at 6 k-points): 9 s on 4 vCPUs (Intel Xeon).", "r²SCAN+SOC single point with band energies (12 atoms, 36 k-points, with a search for the band edges over many further k-points): 14 s on 16 vCPUs (Intel Xeon).", "Together these used 15 vCPU-minutes.", "Of these, the runs added for a study of the band edges with spin–orbit coupling (methods run: r²SCAN, r²SCAN+SOC) used 9.3 vCPU-minutes.", "A calculation may also rest on runs that weren't added for it."]}}